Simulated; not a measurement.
{"formula": "Al8SbAs7", "space_group": "F-43m", "property": "Seebeck coefficient against doping and temperature", "of": {"carriers": "holes"}, "method": {"name": "Boltzmann equation at a constant relaxation time, on r²SCAN's bands with spin–orbit coupling", "program": "The DFT code and BoltzTraP2 26.3.1"}, "notes": ["BoltzTraP2 interpolated the bands from 58 k-points that symmetry leaves distinct, and misses further points near the edges by about 1 meV.", "Each mass is that of one parabolic band with as many holes and the same conductivity or Seebeck coefficient.", "While one sign of carrier conducts, the coefficient depends on how the relaxation time changes with energy, and not on its length. The second set of values has scattering in proportion to the density of states, which in doped crystals missed measurements by more, nearly always falling short, and sometimes had the wrong sign.", "Doping only moves the Fermi level in the static crystal's bands, which is crude at 10²¹ per cm³. Phonon drag and polarons are left out, and whether the crystal can be so doped or so heated isn't calculated.", "The remaining notes are on the crystal's structure and ground state.", "The gap in r²SCAN is typically 20 to 30% too narrow, by our tests.", "With spin–orbit coupling a gap in r²SCAN is usually too narrow, so it needn't be nearer the real one than the gap without."], "caution": "Some of these results are doubtful; see the notes after them.", "values": {"net_doping_per_cm3": [1e+18, 1e+19, 1e+20, 1e+21], "seebeck_coefficient_microvolt_per_K": {"300 K": [470, 276, 115, 42], "600 K": [578, 382, 200, 78], "900 K": [645, 449, 259, 107]}, "seebeck_coefficient_with_scattering_by_density_of_states_microvolt_per_K": {"300 K": [406, 215, 64, 9], "600 K": [503, 307, 128, 26], "900 K": [559, 367, 179, 47]}, "conductivity_over_relaxation_time_1e18_per_ohm_m_s": {"300 K": [0.053, 0.53, 4.8, 37], "600 K": [0.047, 0.47, 4.4, 35], "900 K": [0.042, 0.42, 4.0, 33]}, "undoped_seebeck_coefficient_microvolt_per_K": {"600 K": -306, "900 K": -196}, "undoped_seebeck_coefficient_with_scattering_by_density_of_states_microvolt_per_K": {"600 K": -904, "900 K": -613}, "undoped_conductivity_over_relaxation_time_1e18_per_ohm_m_s": {"600 K": 1.8e-05, "900 K": 0.0021}, "undoped_carriers_of_each_sign_per_cm3": {"600 K": 140000000000000.0, "900 K": 1.7e+16}, "fermi_level_below_the_valence_band_top_eV": {"300 K": [-0.08, -0.01, 0.08, 0.3], "600 K": [-0.21, -0.09, 0.05, 0.29], "900 K": [-0.38, -0.2, -0.01, 0.27]}, "conductivity_mass_in_electron_masses": {"300 K": [0.53, 0.53, 0.58, 0.77], "600 K": [0.6, 0.6, 0.63, 0.8], "900 K": [0.67, 0.67, 0.7, 0.85]}, "seebeck_mass_in_electron_masses": {"300 K": [0.83, 0.84, 0.92, 1.4], "600 K": [0.97, 0.97, 1.0, 1.4], "900 K": [1.1, 1.1, 1.1, 1.3]}, "highest_power_factor_over_relaxation_time_1e10_W_per_m_K2_s": {"300 K": 6.6, "600 K": 23, "900 K": 40}, "doping_at_that_power_factor_per_cm3": {"300 K": 8e+20, "600 K": 6e+20, "900 K": 6e+20}, "seebeck_coefficient_at_that_power_factor_microvolt_per_K": {"300 K": 48, "600 K": 99, "900 K": 133}, "with_a_coefficient_of_at_least_100_microvolt_per_K": {"highest_power_factor_over_relaxation_time_1e10_W_per_m_K2_s": {"300 K": 6.4, "600 K": 23}, "doping_at_that_power_factor_per_cm3": {"300 K": 1e+20, "600 K": 6e+20}, "seebeck_coefficient_at_that_power_factor_microvolt_per_K": {"300 K": 113, "600 K": 101}}, "gap_of_these_bands_eV": 1.25}, "structure": {"cell": {"a": 11.485}, "sites": [["Al", "16e", 0.13, 0.13, 0.13], ["Al", "16e", 0.6246, 0.6246, 0.6246], ["Sb", "4a", 0, 0, 0], ["As", "4b", 0.5, 0.5, 0.5], ["As", "24g", 0.5004, 0.25, 0.25]], "relaxed_in": "r²SCAN", "starting_structure": "an ordered model of a disordered alloy, made by putting other elements into a structure from the Materials Project or the Crystallography Open Database and relaxing it with the learned potential PET-OMat"}, "ground_state": {"method": "r²SCAN", "program": "dft", "energy_above_hull_meV_per_atom": 20, "magnetic_order": "none"}, "notes_on_the_results": {"notes": ["The bands have a gap of 1.25 eV, against a gap of 1.38 eV without spin–orbit coupling.", "Within 0.3 eV of their top, the valence bands have maxima at Γ (one valley, shared by 2 bands).", "The undoped values hang on the gap, and the coefficient above all on the assumption that electrons and holes have the same relaxation time. At 600 and 900 K they hold only for a perfect crystal, since a real one's defects can outnumber so few carriers. At 600 K the coefficient can be tens of μV/K off, since the sums count no state over 18 kT from the Fermi level. At 300 K the gap is too wide for the sums to give them.", "The highest power factor is sought among the dopings of 10¹⁷ to 10²¹ per cm³ that give the coefficient the carriers' own sign, and leave the Fermi level within 0.5 eV of the gap. At 300 and 600 K its coefficient is under 100 μV/K in size, so the carriers' own conduction of heat would leave a poor thermoelectric."], "on_the_method": {"known_error": "In our only tests with gaps over 1 eV in r²SCAN, on three oxides and TiCoSb, whose gaps reach 2.2 eV, it fell short of all 14 measured coefficients, typically by a third."}}, "run_times": {"this_property": ["r²SCAN+SOC single point with band energies, 3 runs (16 atoms, 3×3×3 k-mesh): from 14 s (bands at 10 k-points) to 32 s (bands at 38 k-points) on 16 vCPUs (AMD EPYC), summing to 67 s.", "r²SCAN+SOC single point with band energies (16 atoms, 3×3×3 k-mesh, bands at 2 k-points): 18 s on 4 vCPUs (AMD EPYC).", "BoltzTraP2, band interpolation and Boltzmann transport (16 atoms, 36 bands, 58 irreducible k-points): 11 s on 4 vCPUs (AMD EPYC).", "BoltzTraP2, band interpolation and search for valleys (16 atoms, 36 bands, 58 irreducible k-points): 11 s on 4 vCPUs (AMD EPYC).", "Together these used 21 vCPU-minutes."]}}